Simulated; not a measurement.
{"formula": "Nb2Ru3Ge2", "space_group": "R3m", "property": "orbital make-up of the electronic states", "method": {"name": "r²SCAN, with Löwdin's projections of the states", "program": "our DFT code", "known_error": "In our tests on 61 crystals, our DFT code and VASP agreed within 0.05 eV on a centre and 1 point on a share nine times in ten, but another choice of orbitals often changes a share by 10 to 60% of itself, and typically moves a centre by 0.1 eV, or by 0.3 for an early metal's d and 0.7 for a metal's p."}, "notes": ["Our DFT code projects the states on free atoms' orbitals, made orthogonal by Löwdin's method, and our own script averages over energy, so counts and shares are approximate.", "A shell's centre is the mean energy of the middle 80% of its filled states, over all its element's atoms, and its marks are the means around their 10% and 90% points. Its count includes its share of the bonds, so a formally empty shell has one too.", "Energies are from the valence-band top, and states are counted down to −12 eV, or −17 for Nb 4d, Ge 4s and Ge 4p. A shell may have gaps between its marks, so its centre is a mean and needn't be a level. Weight in a distant band can pull a mark far out, and the centre too.", "The shares of the highest filled and the lowest empty state are means over any states that are degenerate with them. Those within 0.3 eV can differ, since a flatter band nearby can outweigh that state.", "The rest of the states lies in shells that aren't named, such as most elements' outer s, or in no orbital, as between the atoms. Most metals' empty p shells aren't projected on, so their neighbours' counts and shares take in part of that weight.", "The remaining notes are on the crystal's structure and ground state.", "In an intermetallic compound, boride, carbide or silicide of a transition metal, the gap in r²SCAN can be too wide as well as too narrow."], "values": {"filled_shells": {"Nb 4d": {"electrons_per_atom": 4.0, "centre_eV": -2.94, "lower_mark_eV": -5.8, "upper_mark_eV": -0.9}, "Ru 4d": {"electrons_per_atom": 7.4, "centre_eV": -2.78, "lower_mark_eV": -5.0, "upper_mark_eV": -0.9}, "Ge 4s": {"electrons_per_atom": 1.3, "centre_eV": -9.43, "lower_mark_eV": -10.3, "upper_mark_eV": -4.2}, "Ge 4p": {"electrons_per_atom": 2.8, "centre_eV": -3.8, "lower_mark_eV": -5.7, "upper_mark_eV": -1.0}}, "shares_within_0.3_eV_of_the_valence_band_top_percent": {"Ru 4d": 46, "Nb 4d": 40, "Ge 4p": 8, "the rest": 6}, "shares_within_0.3_eV_of_the_conduction_band_bottom_percent": {"Nb 4d": 86, "Ru 4d": 7, "Ge 4p": 4, "the rest": 3}, "shares_of_the_highest_filled_state_percent": {"Nb 4d": 50, "Ru 4d": 42, "Ge 4p": 3, "the rest": 5}, "shares_of_the_lowest_empty_state_percent": {"Nb 4d": 92, "Ru 4d": 5, "Ge 4p": 1, "the rest": 2}}, "structure": {"cell": {"a": 4.29, "c": 20.887}, "sites": [["Nb", "3a", 0, 0, 0], ["Nb", "3a", 0, 0, 0.4899], ["Ru", "3a", 0, 0, 0.1223], ["Ru", "3a", 0, 0, 0.6185], ["Ru", "3a", 0, 0, 0.8713], ["Ge", "3a", 0, 0, 0.2527], ["Ge", "3a", 0, 0, 0.7411]], "relaxed_in": "r²SCAN", "starting_structure": "a calculated one from the Open Quantum Materials Database"}, "ground_state": {"method": "r²SCAN", "program": "our DFT code", "energy_above_hull_meV_per_atom": 0, "magnetic_order": "none"}, "run_times": {"this_property": ["Our DFT code, r²SCAN single point with density of states (7 atoms, 8×8×8 k-mesh, 15×15×15 k-mesh for the density of states): 26 s on 16 vCPUs (AMD EPYC)."]}}